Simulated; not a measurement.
{"formula": "Y4P3S", "space_group": "I4/mmm", "property": "optical response and colour of a metal", "method": {"name": "r²SCAN", "program": "dft", "known_error": "In our tests on 21 metals, its reflectance near 633 nm missed the measured one by 4 percentage points in the median, but by 19 to 28 in copper, TiN and AuAl₂, and in an earlier test by 38 in VN."}, "notes": ["The spectrum is that of independent particles, without local fields or spin–orbit coupling. The free electrons' damping isn't calculated, but taken as 0.1 eV. The transitions between bands are smeared by 0.1 eV, and their lifetimes, which would smooth peaks and dips, are left out.", "A reflectance is a flat surface's at normal incidence, and the colour is that of its mirror reflection in daylight. They and ε are means over polarisations. The film is free-standing and has that mean ε, and the sunlight is AM1.5G. The sphere is far smaller than the wavelength, and a value for a range is a mean over photon energy.", "The lowest plasmon is taken as the first energy at which ε₁ rises through zero with an ε₂ under 2, or under 5 if that zero is sharp. The strongest peak of energy loss can lie far higher."], "values": {"unscreened_plasma_energy_of_free_electrons_eV": 3.91, "least_unscreened_plasma_energy_over_polarisations_eV": 3.73, "polarisation_of_plasmon_and_onset": "none, as they are those of the mean ε", "lowest_plasmon_eV": 1.27, "interband_onset_eV": null, "width_of_clear_window_above_plasmon_eV": 0.31, "reflectance_percent": {"450 nm": 31, "550 nm": 29, "633 nm": 27, "650 nm": 27}, "permittivity_at_633_nm": {"ε1": 7.9, "ε2": 4.8}, "interband_ε2": {"0.5 eV": 5.3, "0.75 eV": 1.4, "1 eV": 0.58, "1.25 eV": 0.36, "1.5 eV": 0.59, "2 eV": 4.7, "3 eV": 7.5, "5 eV": 8.1}, "colour_CIELAB": {"L*": 61, "a*": -2, "b*": -3, "C*": 4}, "sunlight_absorbed_by_an_opaque_piece_percent": 62, "daylight_through_a_10_nm_film_percent": 53, "width_of_hyperbolic_range_eV": 0.0, "absorption_of_a_small_sphere_in_water_um2_per_um3": {"400 to 700 nm": 10, "700 to 1350 nm": 15}, "mean_interband_ε2_from_800_to_2500_nm": 1.1}, "structure": {"cell": {"a": 5.642, "c": 11.279}, "sites": [["Y", "4c", 0, 0.5, 0], ["Y", "4e", 0, 0, 0.2468], ["P", "2a", 0, 0, 0], ["P", "4d", 0, 0.5, 0.25], ["S", "2b", 0, 0, 0.5]], "relaxed_in": "r²SCAN", "starting_structure": "a calculated one from the Alexandria database"}, "ground_state": {"method": "r²SCAN", "program": "dft", "energy_above_hull_meV_per_atom": 0, "magnetic_order": "none"}, "notes_on_the_results": {"notes": ["The free electrons' plasma energy is 3.91 eV (4.0 across c and 3.7 along c). With the transitions between bands, the lowest plasmon lies at 1.27 eV, where the mean ε₁ rises through zero and ε₂, with the free electrons' part, is 1.1. By axis, the lowest plasmons are: 1.27 eV across c and 1.28 eV along c.", "Up to 8 eV, the mean ε₂ of the transitions between bands has a local peak of 8.4 at 4.4 eV. It is already over 1 at 0.3 eV, the lowest energy that is looked at, so no onset is given. But it falls under 1 higher up. Counting only energies below 5 eV, it stays there longest from 0.86 eV, and that stretch ends at 1.58 eV. It stays under 1 from the plasmon up to 1.58 eV, which is a clear window of 0.31 eV.", "Between 0.5 and 5 eV, a small sphere of it in water absorbs with its most prominent peak at 1.12 eV, where its cross-section for each volume is 79 μm² per μm³ and ε is −3.4 + 1.5i. The sphere's plasmon needs ε₁ near −3.5 and a small ε₂.", "From 6.77 eV to 7.03 eV, ε₁ is negative for one polarisation and positive for another, and that is the widest of several such stretches. But to count as hyperbolic it has to be larger in size than ε₂ in both, and no such range is 0.05 eV wide. Within that stretch it comes nearest at 6.92 eV, where ε is 0.28 + 6.8i across c and −1.1 + 7.0i along c."]}, "run_times": {"this_property": ["r²SCAN single point with independent-particle optics (8 atoms, 392 k-points, 71 empty bands): 5.5 min on 4 vCPUs (AMD EPYC)."]}}